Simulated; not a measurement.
{"formula": "RbNaMo3O10", "space_group": "Pnma", "property": "relaxed structure and formation energy", "method": {"name": "r²SCAN", "program": "dft", "known_error": "On oxides and halides in our tests, it missed measured formation enthalpies by 0.07 eV per atom and volumes by 1% on average. Its competing phases and elements may have used any of our builds. Put on one zero, their energies agreed within 0.13 meV per atom in nine of ten, but about one magnetic run in fifty ended in another state."}, "notes": ["A learned potential took the relaxation's first steps, and DFT finished it. No distortion of lower symmetry was looked for, except any that an order of spins or orbitals brings, so the crystal may be unstable against one.", "The hull is built from a list of measured and predicted phases of these elements, in the same method. Most of those were relaxed by a learned potential and then loosely by DFT, which in a few left the potential's cell as it was.", "In our tests the cohesive energies of 22 transition metals missed by 0.4 eV per atom on average, and a compound carries its elements' errors in proportion.", "A label such as Mo1 counts that element's sites, in the structure's order.", "The formation energy is relative to bcc Rb, bcc Na, bcc Mo and O₂ molecules.", "Our list of phases has no other structure of this formula, so none was compared.", "In a wide-gap oxide of Ti, V, Nb, Ta, Mo or W, the gap in r²SCAN is typically 0 to 15% below the measured edge of absorption, by our tests."], "values": {"formation_energy_eV_per_atom": -2.185, "energy_above_hull_meV_per_atom": 4, "cohesive_energy_eV_per_atom": 5.33, "band_gap_eV": 3.2, "gap_is_direct": false, "least_direct_gap_eV": 3.35, "density_g_per_cm3": 4.12, "volume_Å3_per_atom": 14.94, "magnetic_order": "none", "dimensions_of_bonding": 3, "is_polar": false, "nearest_neighbours_Å": {"Mo–O": 1.7, "Na–O": 2.33, "Rb–O": 2.89}, "neighbours": {"Rb": "9 O at 2.89 to 3.22 Å [3 more O at 3.76 to 3.83 Å]", "Na": "6 O (1 at 2.33, 3 at 2.37 and 2 at 2.51 Å) [1 more O at 3.05 Å]", "Mo1": "6 O (4 at 1.70 to 1.92 and 2 at 2.24 to 2.36 Å) [MoO₆ octahedron, uneven bonds, angles 73 to 106°]", "Mo2": "6 O (2 at 1.71 to 1.72 and 4 at 1.94 to 2.32 Å, the nearest two 104° apart) [MoO₆ octahedron, uneven bonds, angles 73 to 104°]", "O1": "3 Mo (2 at 1.95 and 1 at 2.24 Å, the nearest two 154° apart)", "O2": "1 Mo at 1.74 Å and 2 Na at 2.33 and 2.37 Å", "O3": "1 Mo at 1.70 Å and 1 Rb at 2.89 Å", "O4": "3 Mo (2 at 1.94 and 1 at 2.36 Å, the nearest two 152° apart)", "O5": "1 Mo at 1.72 Å, 1 Na at 2.51 Å and 2 Rb at 3.12 and 3.22 Å", "O6": "3 Mo (1 at 1.92, 1 at 2.16 and 1 at 2.32 Å) and 1 Rb at 3.07 Å", "O7": "1 Mo at 1.71 Å, 1 Na at 2.37 Å and 1 Rb at 3.21 Å"}, "shortest_distances_of_other_pairs_Å": {"Mo–Mo": 3.26, "Na–Mo": 3.54, "Na–Na": 3.85}, "lowest_mixture_of_other_formulas": [{"formula": "Rb2Mo3O10", "space_group": "C2/c", "share_of_atoms": 0.5, "formation_energy_eV_per_atom": -2.211, "structure_is_from": "the Materials Project"}, {"formula": "Na2Mo2O7", "space_group": "Cmce", "share_of_atoms": 0.367, "formation_energy_eV_per_atom": -2.205, "structure_is_from": "the Materials Project"}, {"formula": "MoO3", "space_group": "P2_1/c", "share_of_atoms": 0.133, "formation_energy_eV_per_atom": -2.069, "structure_is_from": "the Materials Project"}], "energy_above_that_mixture_meV_per_atom": 4}, "structure": {"cell": {"a": 7.571, "b": 7.573, "c": 15.633}, "sites": [["Rb", "4c", 0.1447, 0.25, 0.1501], ["Na", "4c", 0.0638, 0.25, 0.773], ["Mo", "4c", 0.2449, 0.25, 0.5549], ["Mo", "8d", 0.1129, 0.5012, 0.3983], ["O", "4c", 0.1154, 0.25, 0.4263], ["O", "4c", 0.2836, 0.25, 0.6649], ["O", "4c", 0.4468, 0.25, 0.5078], ["O", "4c", 0.4402, 0.25, 0.9129], ["O", "8d", -0.0013, 0.033, 0.3043], ["O", "8d", 0.1607, 0.0145, 0.5346], ["O", "8d", 0.1729, 0.0292, 0.8669]], "relaxed_in": "r²SCAN", "before_relaxation": {"source": "a calculated one from the Materials Project", "space_group": "Pnma", "cell": {"a": 7.829, "b": 7.722, "c": 15.833}, "sites": [["Rb", "4c", 0.141, 0.25, 0.1458], ["Na", "4c", 0.0623, 0.25, 0.7766], ["Mo", "4c", 0.2375, 0.25, 0.556], ["Mo", "8d", 0.1103, 0.5007, 0.3985], ["O", "4c", 0.1143, 0.25, 0.4268], ["O", "4c", 0.279, 0.25, 0.6662], ["O", "4c", 0.4373, 0.25, 0.5095], ["O", "4c", 0.4413, 0.25, 0.9115], ["O", "8d", 0.004, 0.033, 0.3024], ["O", "8d", 0.1557, 0.0138, 0.536], ["O", "8d", 0.1773, 0.029, 0.8689]]}}, "notes_on_the_results": {"notes": ["Through its 6 O, Na shares corners with 2 Na (Na–O–Na 110°) and 6 Mo. Through its 6 O, Mo1 shares edges with 4 Mo, and corners with 2 Na. Through its 6 O, Mo2 shares edges with 3 Mo, and corners with 2 Na and 2 Mo (Mo–O–Mo 152 to 154°). That count leaves out Rb.", "The MoO₃ in the mixture lies 28 meV per atom below a measured form, which is in space group Pnma (COD 9014987).", "The relaxed crystal is itself among the listed phases, one from the Materials Project, and the Materials Project or the COD lists a sample in its space group.", "No moments survive from a start with parallel spins.", "The band gap is indirect, from Γ to the zone-boundary point k = (0.5, 0.5, 0). The least direct gap lies at a point near k = (0.23, 0.44, 0). Here k is in the reciprocal axes of the conventional cell."]}, "run_times": {"relaxation_and_ground_state": ["The learned potential PET-MAD, first guess at the structure, which DFT may not use (60 atoms): 17 s on 4 vCPUs (AMD EPYC).", "r²SCAN single point, 2 runs (60 atoms): 17 s (48 k-points) and 29 s (18 k-points, spin-polarised) on 16 vCPUs (AMD EPYC).", "r²SCAN relaxation (60 atoms, 18 k-points, 7 steps): 31 s on 16 vCPUs (AMD EPYC).", "r²SCAN single point with band energies, 3 runs (60 atoms, 18 k-points): from 22 s (bands at 27 k-points) to 28 s (bands at 23 k-points) on 16 vCPUs (AMD EPYC), summing to 73 s.", "Together these used 41 vCPU-minutes."]}}